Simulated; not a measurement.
{"formula": "La3Pd2Zn2Si4", "space_group": "Immm", "property": "plasma frequency and Fermi velocity", "method": {"name": "r²SCAN", "program": "The DFT code and BoltzTraP2 26.3.1", "known_error": "In our tests on 28 metals, its plasma frequencies missed the measured ones by 13% in the median and were mostly too high, most of all in the magnets Fe and FeSn, at 1.7 and 2.6 times the measured."}, "notes": ["BoltzTraP2 interpolated the bands from 3049 irreducible k-points. The sums over the Fermi surface are at 300 K, without spin–orbit coupling. The plasma frequency is Drude's, unscreened. All electrons are taken to have one mean free path λ, which isn't calculated. Correlations that make electrons heavier are left out."], "values": {"plasma_frequency_eV": 3.34, "rms_fermi_velocity_1e5_m_per_s": 3.84, "resistivity_times_mean_free_path_1e-16_ohm_m2": 19.7, "lowest_plasma_frequency_eV": 2.76, "highest_plasma_frequency_eV": 3.88, "resistivity_times_mean_free_path_along_best_axis_1e-16_ohm_m2": 14.4, "resistivity_times_mean_free_path_along_worst_axis_1e-16_ohm_m2": 30.6}, "structure": {"cell": {"a": 4.218, "b": 4.379, "c": 24.452}, "sites": [["La", "2a", 0, 0, 0], ["La", "4j", 0.5, 0, 0.1491], ["Pd", "4i", 0, 0, 0.25], ["Zn", "4j", 0.5, 0, 0.4021], ["Si", "4i", 0, 0, 0.4513], ["Si", "4j", 0.5, 0, 0.302]], "relaxed_in": "r²SCAN", "starting_structure": "a calculated one from the Open Quantum Materials Database"}, "ground_state": {"method": "r²SCAN", "program": "dft", "energy_above_hull_meV_per_atom": 38, "magnetic_order": "none"}, "notes_on_the_results": {"notes": ["The plasma frequency is 3.88 eV along a, 3.29 along b and 2.76 along c, with a root mean square of 3.34. On their own k-mesh, these sums have 0.59 states per eV and atom at the Fermi level.", "The resistivity times λ is 14.4 × 10⁻¹⁶ Ω m² along a, 20.0 along b and 30.6 along c, with a harmonic mean of 19.7."]}, "run_times": {"this_property": ["r²SCAN single point with band energies, 10 runs (11 atoms, 200 k-points): from 8 s (bands at 75 k-points) to 52 s (bands at 1,524 k-points) on 16 vCPUs, summing to 3.2 min.", "BoltzTraP2, band interpolation and Boltzmann transport, 5 runs (11 atoms, 6 bands): from 3 s (75 irreducible k-points) to 61 s (3,049 irreducible k-points) on 4 vCPUs (AMD EPYC), summing to 82 s.", "Together these used 57 vCPU-minutes."]}}